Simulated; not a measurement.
{"formula": "Gd2OsIrP2O2", "space_group": "P-4m2", "property": "electric field gradients and quadrupole couplings", "method": {"name": "r²SCAN", "program": "dft", "known_error": "These runs use the DFT code's usual PAW data, as the ground state did."}, "notes": ["The gradients are for atoms at rest. Vzz is the tensor's principal value of largest size. A coupling is the size of eQVzz/h, for the isotope's tabulated quadrupole moment Q (Stone, IAEA, INDC(NDS)-0833, 2021). A site's number counts its element's sites in the structure's order.", "Spin–orbit coupling is left out, which can move the gradients at and beside Gd, Os and Ir. In our tests it moved some heavy elements' by next to nothing, and Bi's in Bi₂Se₃ by over half.", "The gradient at Gd is less sure than the known error says: in our tests on three metals, Gd's was 0.4 to 1.6 times the measured one.", "We haven't compared a gradient at Os with measurement, so the known error doesn't cover it.", "The gradients are those of the magnetic state, whose order, uneven filling of the orbitals or slight distortion can give a site a gradient or an asymmetry that the structure's symmetry forbids. Where it makes a site's atoms differ, the largest is given. An NQR line leaves out the hyperfine field of that order, which would split it.", "The remaining notes are on the crystal's structure and ground state.", "r²SCAN can choose the wrong magnetic order in a metal."], "values": {"sites": {"Gd": {"Vzz_1e21_V_per_m2": 10.9, "asymmetry": 0.11, "isotope": "155Gd", "quadrupole_coupling_size_MHz": 333, "highest_NQR_line_MHz": 167}, "Os": {"Vzz_1e21_V_per_m2": 12.4, "asymmetry": 0.0, "isotope": "189Os", "quadrupole_coupling_size_MHz": 258, "highest_NQR_line_MHz": 129}, "Ir": {"Vzz_1e21_V_per_m2": 17.7, "asymmetry": 0.0, "Vzz_axis": "along c", "isotope": "191Ir", "quadrupole_coupling_size_MHz": 350, "highest_NQR_line_MHz": 175}, "P": {"Vzz_1e21_V_per_m2": -4.14, "asymmetry": 0.64}, "O1": {"Vzz_1e21_V_per_m2": 0.68, "asymmetry": 0.0, "isotope": "17O", "quadrupole_coupling_size_MHz": 0.419, "highest_NQR_line_MHz": 0.126}, "O2": {"Vzz_1e21_V_per_m2": 0.56, "asymmetry": 0.0, "isotope": "17O", "quadrupole_coupling_size_MHz": 0.345, "highest_NQR_line_MHz": 0.103}}}, "structure": {"cell": {"a": 3.98, "c": 8.079}, "sites": [["Gd", "2g", 0, 0.5, 0.3622], ["Os", "1a", 0, 0, 0], ["Ir", "1b", 0.5, 0.5, 0], ["P", "2g", 0, 0.5, 0.8481], ["O", "1c", 0.5, 0.5, 0.5], ["O", "1d", 0, 0, 0.5]], "relaxed_in": "r²SCAN", "starting_structure": "a calculated one from the Open Quantum Materials Database"}, "ground_state": {"method": "r²SCAN", "program": "dft", "energy_above_hull_meV_per_atom": 0, "magnetic_order": "antiferromagnetic"}, "notes_on_the_results": {"notes": ["By Löwdin's projections in the DFT code, Ir's d orbitals hold 8.11 electrons, and dxy + dx²−y² − (dxz + dyz)/2 − dz² is −0.23, with z along the axis of Vzz. These counts move charge from anions to cations, so they compare only between sites with like neighbours, and to about 0.03 electron. A positive imbalance makes Vzz more positive, but uneven p orbitals, which aren't counted, often outweigh it.", "The gradient at Ir is less sure than the known error says.", "At Gd, Os, P, O1 and O2, a coarser mesh of k-points may change the gradient by up to a quarter, or by 0.04 × 10²¹ V/m² where it is small."]}, "run_times": {"this_property": ["r²SCAN single point with electric field gradients (8 atoms, 3,072 k-points, spin-polarised): 4.3 min on 4 vCPUs (Intel Xeon).", "r²SCAN single point with electric field gradients on a coarser k-mesh as a check (8 atoms, 1,440 k-points, spin-polarised): 3.8 min on 4 vCPUs (Intel Xeon).", "r²SCAN single point (8 atoms, 648 k-points, spin-polarised): 64 s on 16 vCPUs (Intel Xeon).", "Together these used 49 vCPU-minutes."]}}